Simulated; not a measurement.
{"formula": "Sr8PtIn2", "space_group": "C2/m", "property": "relaxed structure and formation energy", "method": {"name": "r²SCAN", "program": "dft", "known_error": "On alloys and other crystals with few anions or none in our tests, it missed measured formation enthalpies by 0.05 eV per atom and volumes by 1.5% on average. Its competing phases and elements may have used any of our builds. Put on one zero, their energies agreed within 0.13 meV per atom in nine of ten, but about one magnetic run in fifty ended in another state."}, "notes": ["A learned potential took the relaxation's first steps, and DFT finished it. No distortion of lower symmetry was looked for, except any that an order of spins or orbitals brings, so the crystal may be unstable against one.", "The values with spin–orbit coupling rest on a further run, with no atom moved and the spins started along c. All the others leave it out.", "The hull is built from a list of measured and predicted phases of these elements, in the same method. Most of those were relaxed by a learned potential and then loosely by DFT, which in a few left the potential's cell as it was.", "In our tests the cohesive energies of 22 transition metals missed by 0.4 eV per atom on average, and a compound carries its elements' errors in proportion.", "The states at the Fermi level are averaged over about 0.1 eV.", "A label such as Sr1 counts that element's sites, in the structure's order.", "The formation energy is relative to fcc Sr (ferromagnetic in r²SCAN, unlike the real metal; the moments lower that metal by about 8 meV per Sr atom), fcc Pt and tetragonal In.", "Our list of phases has no other structure of this formula, so none was compared."], "caution": "Some of these results are doubtful; see the notes after them.", "values": {"formation_energy_eV_per_atom": -0.393, "energy_above_hull_meV_per_atom": 63, "cohesive_energy_eV_per_atom": 2.65, "band_gap_eV": 0.0, "states_at_fermi_level_per_eV_per_atom": 0.71, "unenhanced_sommerfeld_coefficient_mJ_per_K2_per_mol_of_atoms": 1.68, "density_g_per_cm3": 4.4, "volume_Å3_per_atom": 38.58, "magnetic_order": "ferromagnetic", "kind_of_order_is_decided_in_this_method": false, "net_moment_μB_per_formula_unit": 0.56, "formation_energy_with_spin_orbit_eV_per_atom": -0.387, "band_gap_with_spin_orbit_eV": 0.0, "states_at_fermi_level_with_spin_orbit_per_eV_per_atom": 0.73, "dimensions_of_bonding": 3, "is_polar": false, "nearest_neighbours_Å": {"Sr–Pt": 3.15, "Sr–In": 3.42}, "neighbours": {"Sr1": "1 Pt at 3.15 Å, 2 In at 3.75 Å and 7 Sr at 3.76 to 4.06 Å", "Sr2": "1 Pt at 3.16 Å, 3 In (1 at 3.59 and 2 at 3.60 Å) and 7 Sr at 3.78 to 4.06 Å", "Sr3": "3 In (1 at 3.42 and 2 at 3.62 Å) and 8 Sr at 3.84 to 4.18 Å", "Sr4": "2 Pt at 3.39 Å, 1 In at 3.42 Å and 10 Sr (5 at 3.56 to 3.78 and 5 at 4.38 to 4.64 Å)", "Pt": "8 Sr (2 at 3.15, 2 at 3.16 and 4 at 3.39 Å) [cube]", "In": "9 Sr at 3.42 to 3.75 Å"}, "lowest_mixture_of_other_formulas": [{"formula": "Sr28In11", "space_group": "Imm2", "share_of_atoms": 0.636, "formation_energy_eV_per_atom": -0.388, "structure_is_from": "the Materials Project"}, {"formula": "Sr3Pt", "space_group": "P6_322", "share_of_atoms": 0.345, "formation_energy_eV_per_atom": -0.571, "structure_is_from": "OQMD"}, {"formula": "Sr5Pt2In", "space_group": "I4/mcm", "share_of_atoms": 0.019, "formation_energy_eV_per_atom": -0.709, "structure_is_by_analogy": true}], "energy_above_that_mixture_meV_per_atom": 63}, "structure": {"cell": {"a": 20.127, "b": 5.765, "c": 7.705, "beta": 108.31}, "sites": [["Sr", "4i", 0.0931, 0, 0.4134], ["Sr", "4i", 0.1504, 0, 0.9524], ["Sr", "4i", 0.2884, 0, 0.7033], ["Sr", "4i", 0.4755, 0, 0.2025], ["Pt", "2a", 0, 0, 0], ["In", "4i", 0.3197, 0, 0.2923]], "relaxed_in": "r²SCAN", "before_relaxation": {"source": "a calculated one from the Alexandria database", "space_group": "C2/m", "cell": {"a": 20.183, "b": 5.79, "c": 7.683, "beta": 107.75}, "sites": [["Sr", "4i", 0.093, 0, 0.4168], ["Sr", "4i", 0.1494, 0, 0.9536], ["Sr", "4i", 0.2889, 0, 0.7031], ["Sr", "4i", 0.4756, 0, 0.2054], ["Pt", "2a", 0, 0, 0], ["In", "4i", 0.3183, 0, 0.2868]]}}, "notes_on_the_results": {"notes": ["The magnetic order is undecided, since the lowest states are too close to rank with confidence. DFT often gives a metal weak moments that the real one lacks, so this one's may not be real."]}, "run_times": {"relaxation_and_ground_state": ["The learned potential PET-MAD, first guess at the structure, which DFT may not use (11 atoms): 10 s on 4 vCPUs (AMD EPYC).", "r²SCAN single point, 2 runs (11 atoms): 14 s (80 k-points, light settings) and 26 s (24 k-points, spin-polarised) on 4 vCPUs (AMD EPYC).", "r²SCAN single point, 9 runs (11 atoms, 80 k-points, spin-polarised, light settings): 12 to 37 s each on 16 vCPUs (AMD EPYC), summing to 2.8 min.", "r²SCAN relaxation, 3 runs (11 atoms): from 29 s (243 k-points, 5 steps) to 72 s (120 k-points, spin-polarised, 7 steps) on 16 vCPUs (AMD EPYC), summing to 2.4 min.", "r²SCAN single point with band energies (11 atoms, 243 k-points, bands at 182 k-points, spin-polarised): 78 s on 16 vCPUs (AMD EPYC).", "r²SCAN single point with density of states (11 atoms, 48 k-points, 384-point k-mesh for the density of states, spin-polarised): 29 s on 16 vCPUs (AMD EPYC).", "r²SCAN+SOC single point with density of states (11 atoms, 48 k-points, 384-point k-mesh for the density of states): 1.8 min on 16 vCPUs (AMD EPYC).", "Together these used 2.4 vCPU-hours."]}}